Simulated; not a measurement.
{"formula": "MgCo4O8", "space_group": "R3m", "property": "magnetic ground state among collinear orders", "method": {"name": "r²SCAN+U (U = 2.3 eV on Co)", "program": "dft", "known_error": "On oxides and halides with a U in our tests, it told rightly whether a magnet has a net moment or is an antiferromagnet in 158 of 184, missed measured ordered moments by 0.3 μB on average, and gave an order to 10 of 11 that really have none. Its competing phases and elements may have used any of our builds. Put on one zero, their energies agreed within 0.13 meV per atom in nine of ten, but about one magnetic run in fifty ended in another state."}, "notes": ["The moments are spins alone, and a site's is that within a sphere whose radius is about 0.4 of its atom's shortest bond.", "A label such as Co1 counts that element's sites, in the structure's order.", "In our tests on oxides, the gap in r²SCAN with a U missed measured ones by 0.5 eV on average, and was about as often too wide as too narrow."], "caution": "Some of these results are doubtful; see the notes after them.", "values": {"magnetic_order": "antiferromagnetic", "kind_of_order_is_decided_in_this_method": true, "net_moment_μB_per_formula_unit": 0.0, "site_moments_μB": {"Co1": [2.45, -2.45], "Co2": [0.91, -0.91], "O1": [0.07, -0.07], "O2": [0.24, -0.24], "O4": [0.08, -0.08]}, "list_of_orders": [{"order": "the ground state's order (spins opposed in none of the Co2–Co2 pairs at 2.77 Å, none at 2.89 Å, all of the Co1–Co2 pairs at 3.36 Å and none at 3.44 Å)", "energy_meV_per_magnetic_atom": -17.2}, {"order": "spins opposed in none of the Co2–Co2 pairs at 2.77 Å, none at 2.89 Å, all of the Co1–Co2 pairs at 3.36 Å and all at 3.44 Å", "energy_meV_per_magnetic_atom": -11.9}, {"order": "spins opposed in none of the Co2–Co2 pairs at 2.77 Å, 2/3 at 2.89 Å, 2/3 of the Co1–Co2 pairs at 3.36 Å and 1/3 at 3.44 Å", "energy_meV_per_magnetic_atom": -9.9}, {"order": "parallel spins", "energy_meV_per_magnetic_atom": 0}]}, "structure": {"cell": {"a": 5.654, "c": 14.442}, "sites": [["Mg", "3a", 0, 0, 0], ["Co", "3a", 0, 0, 0.3773], ["Co", "9b", 0.1633, 0.8367, 0.8347], ["O", "3a", 0, 0, 0.2394], ["O", "3a", 0, 0, 0.7655], ["O", "9b", 0.1514, 0.8486, 0.0953], ["O", "9b", 0.1826, 0.8174, 0.568]], "relaxed_in": "r²SCAN+U (U = 2.3 eV on Co)", "starting_structure": "a calculated one from the Materials Project"}, "ground_state": {"method": "r²SCAN+U", "program": "dft", "energy_above_hull_meV_per_atom": 132}, "notes_on_the_results": {"notes": ["By their coarse meshes of k-points, the list's energies can be several meV off.", "Another structure of this formula, one from the Materials Project in space group C2, lies 38 meV per atom below the crystal.", "Spins are parallel out to 2.88 Å, and opposed in all of the Co1–Co2 pairs at 3.35 Å and in none at 3.45 Å. The spins form (001) layers 1.8 to 3.0 Å apart, two up and two down.", "This is the lowest state found from 17 collinear starts. The list's distances and energies, per Co, are from rougher runs with fewer k-points, on the structure relaxed from parallel spins. With the two compared states relaxed and with the full k-points, this state lies 17.8 meV per Co below parallel spins. The list leaves out further states, from −5.1 up.", "The electrons with a U may settle in several states, and this is the lowest that a search found in this cell."]}}